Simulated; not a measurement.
{"formula": "Cs3Ti2Br9", "space_group": "Cmc2_1", "property": "effective masses", "method": {"name": "r²SCAN+U+rVV10 without spin–orbit coupling or phonons, as the bare bands' conductivity masses, averaged over each edge's carriers at 300 K", "program": "The DFT code and BoltzTraP2 26.3.1"}, "notes": ["A carrier's mass is the harmonic mean over directions.", "The distance to the next band is the least at one k-point, among the states within 0.1 eV of the edge.", "A density-of-states mass is that of one band with both spins which would hold as many carriers.", "The moments are held in their order, which a real crystal may have lost at 300 K. Another order, even of nearly the same energy, can halve or double a heavy mass.", "Values are capped at 50 mₑ. A heavier mass is only rough, and the interpolation's noise can make it far too light.", "These masses can depend strongly on the U, and with the same U two codes differed by a quarter in one of our tests. Real carriers in such a crystal may hop as small polarons, which are left out.", "Coordinates of k are in the reciprocal axes of the conventional cell.", "The remaining notes are on the crystal's structure and ground state.", "In our tests on five chlorides and bromides, the gap in r²SCAN with a U was up to 1.5 eV too narrow.", "r²SCAN+U+rVV10 can choose the wrong magnetic order, or give one to a crystal that really has none.", "A U can give moments to a compound with one d electron that really has none, as it does the metal SrVO₃, and VO₂, whose ions really pair.", "With a U, an order of the d orbitals can distort a crystal far more than it really does."], "caution": "Some of these results are doubtful; see the notes after them.", "structure": {"cell": {"a": 7.521, "b": 13.164, "c": 18.818}, "sites": [["Cs", "4a", 0, 0.0057, 0], ["Cs", "4a", 0, 0.3275, 0.3277], ["Cs", "4a", 0, 0.3349, 0.6737], ["Ti", "4a", 0, 0.3378, 0.0942], ["Ti", "4a", 0, 0.3404, 0.9084], ["Br", "4a", 0, 0.1726, 0.1634], ["Br", "4a", 0, 0.1762, 0.8384], ["Br", "4a", 0, 0.4966, 0.0029], ["Br", "8b", 0.2359, 0.2592, 0.0003], ["Br", "8b", 0.2435, 0.4216, 0.8378], ["Br", "8b", 0.2497, 0.4141, 0.1628]], "relaxed_in": "r²SCAN+U+rVV10 (U = 1.4 eV on Ti)", "starting_structure": "a calculated one from the Materials Cloud three-dimensional crystals database, as copied in the data set Massive Atomic Diversity"}, "values": {"electron_mass_mₑ": 5.1, "electron_masses_by_direction_mₑ": {"along a": 2.5, "along c": 5.5, "along b": "over 50"}, "electron_density_of_states_mass_mₑ": 3.6, "effective_density_of_conduction_states_at_300_K_per_cm3": 1.7e+20, "conduction_bottom_at": "zone-boundary point k = (0, 1, 0)", "distance_to_the_next_conduction_band_of_its_spin_eV": 0.0, "distance_to_the_conduction_bottom_of_the_other_spin_eV": 0.53, "hole_mass_mₑ": 11, "hole_masses_by_direction_mₑ": {"along b": 5.5, "along a": 15, "along c": 29}, "hole_density_of_states_mass_mₑ": 6.7, "effective_density_of_valence_states_at_300_K_per_cm3": 4.3e+20, "valence_top_at": "zone-boundary point k = (0, 1, 0)", "distance_to_the_next_valence_band_of_its_spin_eV": 0.0, "distance_to_the_valence_top_of_the_other_spin_eV": 1.08}, "ground_state": {"method": "r²SCAN+U+rVV10", "program": "dft", "energy_above_hull_meV_per_atom": 0, "magnetic_order": "ferromagnetic", "kind_of_order_is_decided_in_this_method": false}, "notes_on_the_results": {"notes": ["Electrons, whose edge lies at the zone-boundary point k = (0, 1, 0): 2.53 mₑ along a, 5.53 along c and 110 along b, with a harmonic mean of 5.13. Their density-of-states mass, that of one band with both spins which would hold as many carriers as all their valleys do, is 3.58 mₑ. At the edge's own wavevector, the next band of its spin lies 0.08 eV higher. Among the states within 0.1 eV of the edge, that vertical distance falls to zero. The other spin's edge lies about 0.53 eV higher.", "The remaining notes are on the crystal's structure and ground state.", "The crystal's relaxation began in space group P6_3/mmc with 28 atoms in the primitive cell, and didn't keep that symmetry.", "The magnetic order is undecided, since the lowest states are too close to rank with confidence.", "The gap depends on the order: in r²SCAN+U+rVV10 and on the same k-points, another state, with opposed spins and no net moment, has a gap that is 0.06 eV wider."], "on_the_method": {"known_error": "We have no test on magnets or on bands as narrow as its electrons' and holes', whose masses depend strongly on the functional and the U, and whose real carriers often hop as small polarons."}}, "run_times": {"this_property": ["r²SCAN+U+rVV10 single point with band energies, 6 runs (28 atoms, 50 k-points, spin-polarised): from 59 s (bands at 1 k-point) to 7.4 min (bands at 320 k-points) on 16 vCPUs (AMD EPYC), summing to 24 min.", "BoltzTraP2, band interpolation and Boltzmann transport (28 atoms, 12 bands, 153 irreducible k-points): 4 s on 4 vCPUs (AMD EPYC).", "Together these used 6.3 vCPU-hours."]}}